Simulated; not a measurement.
{"material": "amorphous Al₆₀Ca₄₀ oxide", "family": "silicate glasses and oxynitrides", "design": {"base": "Al", "second": "Ca", "second_percent": 40, "third": null, "third_percent": 0, "fourth": null, "fourth_percent": 0, "nitrogen": 0}, "nominal_atomic_percent": {"Al": 26.09, "Ca": 17.39, "O": 56.52}, "method": "One cell of this glass, which learned potentials quenched from the melt and DFT then relaxed. One cell's values scatter about the glass's. Springs kept the hot anions from pairing. So fast a quench leaves more disorder than a real glass has, and the composition may really crystallise or unmix. VASP then calculated the cells in r²SCAN+rVV10 at one k-point, without spin. A cell counts as relaxed if no force is over 0.15 eV/Å. A learned potential proposes how the ions follow a strain or a field, and directions in which it slides are pinned. That can leave one cell's modulus a fifth too high. The moduli are Voigt's averages, an upper bound. Neighbours are counted within 1.32 times the cation's usual distance to its three nearest anions, and their means are over the cations. The mean bond length averages each kind of bond's median. The formation energy is from the elements' crystals and molecules, whose runs had their own cutoff and k-meshes, with no correction. The electrons' responses are plain r²SCAN's. The spectrum is of independent electrons on a finer mesh, with the empty bands raised by HSE06's shift. Tauc's line is fitted where α is 30,000 to 200,000 per cm, and no gap is given where it ends well below the cells' lowest transitions. The index is at 633 nm, from ε∞ in a finite field, with that spectrum's dispersion.", "check_against_measurements": {"summary": "Against measurements on dense films and bulk glasses of oxides and oxynitrides, this method's mean error, and its root-mean-square error in a change, were: density 1% low and 5% (45 cases); Young's modulus 18% low and 21% (29 cases); index 1% high and 3% (34 cases); dielectric constant κ 3% low and 37% (76 cases); Tauc gap 13% low and 23% (31 cases, and 1 with no value). Over amorphous materials of all sorts, they were 1% high and 2% for 50 bond lengths, and 1% high and 13% for 53 coordination numbers. No formation energy or thermal conductivity was compared.", "properties": {"density": {"bar": "met", "least_change_taken_as_resolved": "12%"}, "Young's modulus": {"bar": "missed, with an error in a change of 21% (23% among films), against a bar of 11% and 64% for predicting no change", "least_change_taken_as_resolved": "26%"}, "refractive index": {"bar": "missed, with an error in a change of 4.1% among films, against a bar of 3.5% and 19% for predicting no change", "least_change_taken_as_resolved": "7%"}, "dielectric constant κ": {"bar": "missed, with an error in a change of 37% (45% among films), against a bar of 15% and 90% for predicting no change", "least_change_taken_as_resolved": "45%"}, "Tauc gap": {"bar": "missed, with an error in a change of 23%, against a bar of 9% and 39% for predicting no change", "least_change_taken_as_resolved": "26%"}, "mean bond length": {"bar": "missed, with an error in a change of 2.7% among films, against a bar of 2% and 22% for predicting no change", "least_change_taken_as_resolved": "4%"}, "mean coordination number": {"bar": "missed, with an error in a change of 13% (15% among films), against a bar of 10% and 69% for predicting no change", "least_change_taken_as_resolved": "17%"}}}, "atoms_in_the_cell": {"Al": 26, "Ca": 18, "O": 57}, "density_g_per_cm3": 2.811, "youngs_modulus_gpa": 84.862, "mean_coordination": 4.818, "mean_bond_length_angstrom": 2.076, "formation_energy_ev_per_atom": -3.246, "static_dielectric_constant": 9.082, "refractive_index": 1.669, "tauc_gap_ev": 5.41, "bulk_modulus_gpa": 75.033, "shear_modulus_gpa": 32.353, "electronic_dielectric_constant": 2.732, "hse06_gap_between_levels_at_gamma_ev": 4.865, "failures": [], "structure_from_the_learned_potential": {"cubic_cell_side_angstrom": 11.145, "positions_angstrom": {"Al": [[4.296, 0.373, 4.436], [2.381, 4.009, 9.927], [2.84, 8.887, 4.533], [5.781, 2.849, 5.36], [5.958, 8.336, 3.798], [5.929, 3.161, 2.126], [11.032, 9.052, 7.57], [7.343, 0.674, 0.137], [6.217, 6.927, 8.707], [3.165, 3.945, 1.812], [4.499, 6.811, 2.462], [9.844, 4.785, 4.49], [11.098, 7.778, 3.426], [10.056, 10.371, 1.866], [0.132, 0.875, 8.377], [8.222, 5.116, 7.156], [10.145, 7.505, 0.764], [9.551, 10.041, 10.106], [4.523, 0.809, 1.239], [5.067, 9.073, 6.51], [3.343, 1.156, 9.541], [9.304, 7.093, 9.289], [4.912, 5.528, 0.055], [6.959, 0.236, 5.755], [0.069, 2.548, 6.029], [6.87, 11.052, 2.603]], "Ca": [[3.011, 6.889, 7.891], [5.941, 3.473, 8.811], [3.074, 3.588, 6.87], [10.697, 4.373, 8.973], [2.53, 11.088, 6.884], [7.719, 5.534, 2.428], [8.402, 1.707, 8.053], [6.907, 8.521, 0.568], [0.883, 1.253, 0.107], [9.011, 1.934, 3.041], [0.066, 4.728, 1.33], [1.87, 5.44, 4.159], [5.419, 5.785, 5.443], [9.845, 10.55, 5.173], [8.107, 8.235, 6.797], [6.14, 10.614, 8.989], [0.24, 6.58, 6.359], [1.351, 1.482, 3.691]], "O": [[3.626, 2.894, 9.285], [10.427, 1.593, 4.791], [11.041, 0.676, 2.02], [6.039, 6.642, 3.342], [6.283, 3.58, 3.794], [10.283, 6.361, 10.528], [8.226, 3.897, 8.376], [0.071, 4.246, 5.523], [3.167, 0.774, 0.137], [6.865, 6.236, 7.249], [6.974, 1.82, 1.665], [10.303, 9.311, 0.412], [10.452, 6.394, 4.264], [1.837, 4.918, 8.538], [5.796, 10.977, 0.491], [1.631, 3.541, 2.524], [9.561, 4.135, 2.862], [8.412, 4.839, 5.458], [0.172, 10.739, 7.194], [8.451, 11.111, 1.578], [4.288, 2.562, 1.781], [10.602, 2.342, 7.684], [6.055, 4.544, 1.013], [10.323, 9.348, 3.252], [3.618, 5.362, 2.768], [7.876, 10.261, 10.366], [5.3, 3.939, 6.639], [6.925, 1.875, 6.282], [1.17, 7.982, 7.857], [0.843, 3.464, 10.684], [6.214, 8.217, 5.497], [7.699, 0.265, 4.167], [4.903, 7.115, 0.799], [5.041, 0.249, 2.874], [1.699, 1.959, 6.022], [4.211, 0.225, 8.383], [5.173, 5.744, 9.474], [1.687, 0.94, 9.043], [10.161, 8.546, 6.143], [5.433, 8.44, 8.128], [6.759, 9.309, 2.69], [3.283, 4.716, 0.18], [6.986, 1.575, 9.795], [9.823, 8.793, 8.883], [4.144, 8.279, 3.468], [3.082, 5.712, 5.955], [4.274, 1.987, 5.004], [3.393, 8.813, 6.217], [10.237, 0.459, 9.726], [1.485, 7.853, 4.29], [5.308, 10.665, 5.669], [7.614, 7.412, 9.616], [8.553, 7.241, 1.363], [0.268, 7.007, 1.849], [2.724, 10.692, 4.389], [7.844, 10.527, 6.985], [9.567, 6.183, 7.794]]}}, "structure_relaxed_by_dft": {"cubic_cell_side_angstrom": 11.131, "positions_angstrom": {"Al": [[4.287, 0.378, 4.437], [2.383, 4.005, 9.902], [2.825, 8.869, 4.537], [5.788, 2.859, 5.362], [5.951, 8.332, 3.796], [5.925, 3.163, 2.129], [11.009, 9.037, 7.552], [7.33, 0.662, 0.139], [6.209, 6.913, 8.7], [3.156, 3.938, 1.804], [4.493, 6.807, 2.456], [9.828, 4.768, 4.483], [11.067, 7.771, 3.438], [10.042, 10.359, 1.858], [0.134, 0.877, 8.361], [8.205, 5.101, 7.147], [10.154, 7.501, 0.769], [9.538, 10.026, 10.084], [4.518, 0.811, 1.241], [5.062, 9.066, 6.506], [3.345, 1.153, 9.527], [9.294, 7.074, 9.279], [4.91, 5.519, 0.046], [6.951, 0.241, 5.755], [0.073, 2.553, 6.016], [6.856, 11.049, 2.602]], "Ca": [[3.001, 6.88, 7.886], [5.94, 3.466, 8.8], [3.079, 3.585, 6.844], [10.687, 4.364, 8.952], [2.526, 11.071, 6.876], [7.723, 5.538, 2.429], [8.399, 1.707, 8.054], [6.907, 8.513, 0.577], [0.883, 1.25, 0.107], [9.011, 1.934, 3.031], [0.056, 4.723, 1.313], [1.865, 5.435, 4.142], [5.411, 5.781, 5.43], [9.829, 10.542, 5.175], [8.095, 8.225, 6.802], [6.131, 10.594, 8.988], [0.246, 6.568, 6.342], [1.343, 1.478, 3.682]], "O": [[3.624, 2.888, 9.257], [10.404, 1.6, 4.785], [11.019, 0.683, 2.016], [6.036, 6.64, 3.329], [6.277, 3.588, 3.793], [10.283, 6.355, 10.519], [8.209, 3.892, 8.38], [0.085, 4.247, 5.504], [3.164, 0.789, 0.137], [6.858, 6.233, 7.237], [6.947, 1.801, 1.667], [10.297, 9.302, 0.406], [10.395, 6.392, 4.261], [1.831, 4.911, 8.512], [5.779, 10.953, 0.483], [1.62, 3.538, 2.516], [9.554, 4.125, 2.85], [8.399, 4.789, 5.457], [0.17, 10.725, 7.179], [8.44, 11.093, 1.568], [4.283, 2.562, 1.787], [10.595, 2.346, 7.672], [6.056, 4.536, 1.003], [10.301, 9.343, 3.249], [3.616, 5.353, 2.76], [7.866, 10.242, 10.347], [5.302, 3.951, 6.636], [6.917, 1.875, 6.294], [1.16, 7.965, 7.836], [0.849, 3.457, 10.659], [6.209, 8.209, 5.495], [7.684, 0.28, 4.164], [4.909, 7.103, 0.794], [5.027, 0.247, 2.874], [1.698, 1.948, 6.016], [4.204, 0.207, 8.372], [5.153, 5.732, 9.449], [1.688, 0.938, 9.031], [10.14, 8.534, 6.123], [5.442, 8.434, 8.12], [6.754, 9.305, 2.689], [3.284, 4.701, 0.172], [6.981, 1.578, 9.789], [9.803, 8.773, 8.864], [4.133, 8.265, 3.473], [3.08, 5.711, 5.933], [4.282, 1.991, 5.01], [3.389, 8.799, 6.217], [10.22, 0.461, 9.708], [1.463, 7.841, 4.308], [5.303, 10.654, 5.665], [7.604, 7.379, 9.621], [8.559, 7.241, 1.366], [0.276, 6.997, 1.866], [2.717, 10.678, 4.398], [7.844, 10.512, 6.976], [9.552, 6.17, 7.78]]}}, "run_times": ["melt and quench on the learned potential PET-MAD-S 1.6 (with VASP's single points, to correct its pressure), 6 runs (99 to 101 atoms): 5,315 to 8,053 s each on 4 vCPUs (AMD EPYC, Intel Xeon).", "r²SCAN+rVV10 relaxation in VASP, 6 runs (99 to 101 atoms): 225 to 572 s each on 16 vCPUs (AMD EPYC, Intel Xeon).", "r²SCAN response to a field in VASP, 4 runs (99 to 101 atoms): 1,117 to 1,870 s each on 16 vCPUs (AMD EPYC, Intel Xeon).", "r²SCAN+rVV10 force constants in VASP, 4 runs (99 to 101 atoms): 457 to 739 s each on 16 vCPUs (AMD EPYC).", "r²SCAN+rVV10 elastic constants in VASP, 6 runs (99 to 101 atoms): 640 to 1,029 s each on 16 vCPUs (AMD EPYC, Intel Xeon).", "HSE06 levels in VASP, 4 runs (99 to 101 atoms): 104 to 206 s each on 16 vCPUs (AMD EPYC, Intel Xeon).", "r²SCAN optical spectrum in VASP, 4 runs (99 to 101 atoms): 386 to 525 s each on 16 vCPUs (AMD EPYC, Intel Xeon)."]}